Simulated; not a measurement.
{"series": "Competing phases: rutile TiO₂ with n times 1 Zn for Ti and 2 Sb for Ti, in the lowest arrangement found, stress-free", "what_changes": "the share", "about": "These values are gathered from the members' own records, and the series may have further members that aren't given here. A pair of members is compared in the methods that have both. The methods disagree on it if two put it in opposite orders, each by more than any stated margin, and it's otherwise too close to tell if one is within that margin. Signs are counted likewise. A percentage is null where the mean size is within the margin. Agreement between methods doesn't show that they're right.", "quantities": [{"quantity": "the anatase phase's energy over the rutile one's, in meV per formula unit", "methods_and_checks": [{"for": ["n = 0"], "about": "DFT in VASP at 0 K, in small ordered cells, from structures that the learned potential PET-MAD proposed. Each functional has its own relaxations, but for HSE06, which is on the r²SCAN+rVV10 structures. Of the checks against measurements that bear on such cells, r²SCAN+rVV10 passed none and missed 1, as the members' records say. Every method here puts undoped anatase, brookite and α-PbO₂-type TiO₂ below rutile, though all three are measured to lie above it."}, {"for": ["n = 1 in 16 formula units, Ti₁₃ZnSb₂O₃₂", "n = 1 in 8 formula units, Ti₅ZnSb₂O₁₆", "n = 2 in 12 formula units, Ti₆Zn₂Sb₄O₂₄", "n = 4 in 12 formula units, Zn₄Sb₈O₂₄"], "about": "DFT in VASP at 0 K, in small ordered cells, from structures that the learned potential PET-MAD proposed. Each functional has its own relaxations, but for HSE06, which is on the r²SCAN+rVV10 structures. Of the checks against measurements that bear on such cells, r²SCAN+rVV10 passed none and missed 1, as the members' records say. A doped cell is one arrangement in one shape of cell, either of which can decide the sign of a change. Every method here puts undoped anatase, brookite and α-PbO₂-type TiO₂ below rutile, though all three are measured to lie above it."}], "members": [{"member": "n = 0", "r²SCAN+rVV10": -4.3, "PBEsol": -62.8, "LDA": -34.6, "HSE06": -91.3}, {"member": "n = 1 in 16 formula units, Ti₁₃ZnSb₂O₃₂", "r²SCAN+rVV10": 55.3, "PBEsol": -7.1, "LDA": 25.2, "HSE06": -36.8}, {"member": "n = 1 in 8 formula units, Ti₅ZnSb₂O₁₆", "note": "As the cell repeats, its added Sb and Zn atoms form an endless network of sites under 4.7 Å apart.", "r²SCAN+rVV10": 109.7, "PBEsol": 42.3, "LDA": 79.0, "HSE06": 20.2}, {"member": "n = 2 in 12 formula units, Ti₆Zn₂Sb₄O₂₄", "note": "As the cell repeats, its added Sb and Zn atoms form an endless network of sites under 4.7 Å apart.", "r²SCAN+rVV10": 128.2, "PBEsol": 62.7, "LDA": 103.9}, {"member": "n = 4 in 12 formula units, Zn₄Sb₈O₂₄", "note": "As the cell repeats, its added Sb and Zn atoms form an endless network of sites under 4.7 Å apart.", "r²SCAN+rVV10": 392.7, "PBEsol": 301.8, "LDA": 358.1, "HSE06": 296.8}]}, {"quantity": "the α-PbO₂-type phase's energy over the rutile one's, in meV per formula unit", "methods_and_checks": [{"for": ["n = 0"], "about": "DFT in VASP at 0 K, in small ordered cells, from structures that the learned potential PET-MAD proposed. Each functional has its own relaxations, but for HSE06, which is on the r²SCAN+rVV10 structures. Of the checks against measurements that bear on such cells, r²SCAN+rVV10 passed none and missed 1, as the members' records say. Every method here puts undoped anatase, brookite and α-PbO₂-type TiO₂ below rutile, though all three are measured to lie above it."}, {"for": ["n = 1 in 16 formula units, Ti₁₃ZnSb₂O₃₂", "n = 1 in 8 formula units, Ti₅ZnSb₂O₁₆", "n = 2 in 12 formula units, Ti₆Zn₂Sb₄O₂₄", "n = 4 in 12 formula units, Zn₄Sb₈O₂₄"], "about": "DFT in VASP at 0 K, in small ordered cells, from structures that the learned potential PET-MAD proposed. Each functional has its own relaxations, but for HSE06, which is on the r²SCAN+rVV10 structures. Of the checks against measurements that bear on such cells, r²SCAN+rVV10 passed none and missed 1, as the members' records say. A doped cell is one arrangement in one shape of cell, either of which can decide the sign of a change. Every method here puts undoped anatase, brookite and α-PbO₂-type TiO₂ below rutile, though all three are measured to lie above it."}], "members": [{"member": "n = 0", "r²SCAN+rVV10": -26.6, "PBEsol": -22.4, "LDA": -28.5, "HSE06": -6.2}, {"member": "n = 1 in 16 formula units, Ti₁₃ZnSb₂O₃₂", "r²SCAN+rVV10": -16.0, "PBEsol": -12.6, "LDA": -19.8, "HSE06": 1.0}, {"member": "n = 1 in 8 formula units, Ti₅ZnSb₂O₁₆", "note": "As the cell repeats, its added Sb and Zn atoms form an endless network of sites under 4.7 Å apart.", "r²SCAN+rVV10": -21.6, "PBEsol": -20.3, "LDA": -28.9, "HSE06": -1.0}, {"member": "n = 2 in 12 formula units, Ti₆Zn₂Sb₄O₂₄", "note": "As the cell repeats, its added Sb and Zn atoms form an endless network of sites under 4.7 Å apart.", "r²SCAN+rVV10": -2.1, "PBEsol": 2.0, "LDA": -3.2}, {"member": "n = 4 in 12 formula units, Zn₄Sb₈O₂₄", "note": "As the cell repeats, its added Sb and Zn atoms form an endless network of sites under 4.7 Å apart.", "r²SCAN+rVV10": 161.9, "PBEsol": 148.7, "LDA": 155.6, "HSE06": 172.7}]}]}